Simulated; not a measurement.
{"formula": "La2YMgCo", "space_group": "P4/mmm", "property": "magnetic ground state among collinear orders", "method": {"name": "r²SCAN", "program": "dft", "known_error": "On metals of V to Ni other than oxides and halides in our tests, it told rightly whether a magnet has a net moment or is an antiferromagnet in 82 of 96, made strong magnets' net moments 14% too large on average, and gave moments to 13 of 22 that have no magnetic order. Its competing phases and elements may have used any of our builds. Put on one zero, their energies agreed within 0.13 meV per atom in nine of ten, but about one magnetic run in fifty ended in another state."}, "notes": ["r²SCAN puts the magnetic metals Cr, Fe and Co too low in energy beside many of their compounds, so one that has been made can seem unstable, most of all where that element is among its competing phases."], "structure": {"cell": {"a": 5.191, "c": 5.597}, "sites": [["La", "2e", 0, 0.5, 0.5], ["Y", "1a", 0, 0, 0], ["Mg", "1c", 0.5, 0.5, 0], ["Co", "1b", 0, 0, 0.5]], "relaxed_in": "r²SCAN", "starting_structure": "a calculated one from the Alexandria database"}, "values": {"magnetic_order": "none", "kind_of_order_is_decided_in_this_method": true, "net_moment_μB_per_formula_unit": 0.0}, "ground_state": {"method": "r²SCAN", "program": "dft", "energy_above_hull_meV_per_atom": 81}, "notes_on_the_results": {"notes": ["No lower state came from starting with parallel or opposed spins. The relaxation ended with a net 0.11 μB in its cell of 5 atoms, which counts as only a trace, so the final run had no spin."]}}